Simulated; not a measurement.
{"formula": "Y3Mg7Pt4", "space_group": "C2/m", "property": "electric field gradients and quadrupole couplings", "method": {"name": "r²SCAN", "program": "dft", "known_error": "These runs use's own PAW data, which differ from the ground state's."}, "notes": ["The gradients are for atoms at rest. Vzz is the tensor's principal value of largest size. A coupling is the size of eQVzz/h, for the isotope's tabulated quadrupole moment Q (Stone, IAEA, INDC(NDS)-0833, 2021). A site's number counts its element's sites in the structure's order.", "Spin–orbit coupling is left out, which can move the gradients at and beside Pt. In our tests it moved some heavy elements' by next to nothing, and Bi's in Bi₂Se₃ by over half."], "caution": "Some of these results are doubtful; see the notes after them.", "structure": {"cell": {"a": 15.96, "b": 4.221, "c": 10.423, "beta": 123.83}, "sites": [["Y", "2a", 0, 0, 0], ["Y", "4i", 0.3023, 0, 0.2845], ["Mg", "2c", 0, 0, 0.5], ["Mg", "4i", 0.1704, 0, 0.4314], ["Mg", "4i", 0.3207, 0, 0.9877], ["Mg", "4i", 0.4864, 0, 0.7064], ["Pt", "4i", 0.1106, 0, 0.8169], ["Pt", "4i", 0.3354, 0, 0.7427]], "relaxed_in": "r²SCAN", "starting_structure": "a calculated one from the Alexandria database"}, "values": {"sites": {"Y1": {"Vzz_1e21_V_per_m2": -2.92, "asymmetry": 0.34}, "Y2": {"Vzz_1e21_V_per_m2": 10.0, "asymmetry": 0.26}, "Mg1": {"Vzz_1e21_V_per_m2": -2.38, "asymmetry": 0.03, "isotope": "25Mg", "quadrupole_coupling_size_MHz": 11.4, "highest_NQR_line_MHz": 3.43}, "Mg2": {"Vzz_1e21_V_per_m2": 1.45, "asymmetry": 0.43, "isotope": "25Mg", "quadrupole_coupling_size_MHz": 6.97, "highest_NQR_line_MHz": 2.02}, "Mg3": {"Vzz_1e21_V_per_m2": -1.2, "asymmetry": 0.15, "isotope": "25Mg", "quadrupole_coupling_size_MHz": 5.76, "highest_NQR_line_MHz": 1.72}, "Mg4": {"Vzz_1e21_V_per_m2": 1.2, "asymmetry": 0.98, "isotope": "25Mg", "quadrupole_coupling_size_MHz": 5.78, "highest_NQR_line_MHz": 1.54}, "Pt1": {"Vzz_1e21_V_per_m2": 12.3, "asymmetry": 0.65, "Vzz_axis": "at 62° to its shortest bond (to Mg)"}, "Pt2": {"Vzz_1e21_V_per_m2": -13.3, "asymmetry": 0.21, "Vzz_axis": "at 75° to its shortest bond (to Mg)"}}}, "ground_state": {"method": "r²SCAN", "program": "dft", "energy_above_hull_meV_per_atom": 55, "magnetic_order": "none"}, "notes_on_the_results": {"notes": ["By Löwdin's projections in the DFT code, Pt1's d orbitals hold 9.38 electrons, and dxy + dx²−y² − (dxz + dyz)/2 − dz² is +0.02, with z along the axis of Vzz; Pt2's d orbitals hold 9.31 electrons, and dxy + dx²−y² − (dxz + dyz)/2 − dz² is −0.03, with z along the axis of Vzz. These counts move charge from anions to cations, so they compare only between sites with like neighbours, and to about 0.03 electron. A positive imbalance makes Vzz more positive, but uneven p orbitals, which aren't counted, often outweigh it.", "The gradient at Pt1 and Pt2 is what is left of large parts that cancel.", "At Y1, Y2, Mg1, Mg2, Mg3 and Mg4, a coarser mesh of k-points may change the gradient by up to a quarter, or by 0.04 × 10²¹ V/m² where it is small.", "We haven't compared a gradient at Pt1 and Pt2 with measurement, so the known error doesn't cover it.", "Where the asymmetry is near 1, Vzz's sign and axis say little."]}, "run_times": {"this_property": ["r²SCAN single point with electric field gradients (14 atoms, 675 k-points): 25 s on 16 vCPUs (AMD EPYC).", "r²SCAN single point with electric field gradients on a coarser k-mesh as a check (14 atoms, 375 k-points): 1.9 min on 4 vCPUs (Intel Xeon).", "r²SCAN single point (14 atoms, 375 k-points): 13 s on 16 vCPUs (AMD EPYC).", "Together these used 18 vCPU-minutes."]}}